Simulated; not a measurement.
{"formula": "Nb5Bi", "space_group": "Cmmm", "property": "surface energy and work function", "of": {"face": "(1 3 0)", "terminations": ["Nb, with Nb at 0.09 Å and Nb2Bi at 1.64 Å beneath it as cut", "Nb, with Nb2Bi at 1.55 Å beneath it as cut"]}, "method": {"name": "r²SCAN on a slab", "program": "dft", "known_error": "In our r²SCAN tests, work functions were 0.2 eV too low on average and up to 0.7 (37 faces of 16 crystals), and five elements' mean surface energies within 21% of measurement; compounds' are untested."}, "notes": ["The surface stress is rough: in our test on one face of a metal, it went from 0.8 to 1.9 N/m with the mesh and the thickness.", "The cut parts a slightly buckled plane of atoms, and a face that ends in the whole plane can have very different values.", "The cut breaks 34.5 Nb–Nb (2.87 to 3.37 Å) and 23.0 Nb–Bi (2.92 to 3.24 Å) bonds per nm², for the two new faces together.", "The slab's two sides differ, so its energy and stress are their means, and any pair of numbers is in the order of the terminations.", "The slab is bare and stoichiometric. A learned potential (PET-OMat) chose its cut and starting positions, from which r²SCAN relaxed it, with its middle held. A reconstruction may have been missed, and no other thickness was tried.", "The values leave out spin–orbit coupling."], "structure": {"cell": {"a": 4.649, "b": 13.854, "c": 3.543}, "sites": [["Nb", "2a", 0, 0, 0], ["Nb", "4i", 0, 0.3242, 0], ["Nb", "4j", 0, 0.1631, 0.5], ["Bi", "2c", 0.5, 0, 0.5]], "relaxed_in": "r²SCAN", "starting_structure": "a calculated one from the Alexandria database", "slab": {"atoms": 30, "thickness_A": 16.4, "surface_cell": {"a": 3.54, "b": 9.83, "gamma": 90.0}}}, "values": {"mean_surface_energy_J_per_m2": 1.82, "work_function_eV": [3.65, 3.64], "mean_tensile_surface_stress_averaged_over_directions_N_per_m": 3.0, "outer_atoms_move_out_from_slab_middle_A": [{"Nb": -0.15}, {"Nb": -0.35}]}, "ground_state": {"method": "r²SCAN", "program": "dft", "energy_above_hull_meV_per_atom": 55, "magnetic_order": "none"}, "notes_on_the_results": {"notes": ["Another cut of this face gives 1.79 J/m²."]}, "run_times": {"this_property": ["The learned potential PET-OMat, first guess at the structure, which DFT may not use (6 atoms): 11 s on 4 vCPUs (Intel Xeon).", "The learned potential PET-OMat, screening and relaxations of candidate slabs, 3 runs (at most 112 atoms): from 49 s (1 face) to 3.2 min (13 faces) on 16 vCPUs (AMD EPYC), summing to 5.0 min.", "r²SCAN relaxation in a fixed cell (12 atoms, 88 k-points, cell with vacuum, 4 steps): 31 s on 4 vCPUs (Intel Xeon 6975P-C).", "r²SCAN relaxation in a fixed cell, 4 runs (cell with vacuum): from 35 s (24 atoms, 55 k-points, 6 steps) to 87 s (30 atoms, 44 k-points, 6 steps) on 16 vCPUs (AMD EPYC), summing to 4.6 min.", "r²SCAN single point, 5 runs: from 45 s (12 atoms, 192 k-points, cell with vacuum) to 3.2 min (48 atoms, 64 k-points, cell with vacuum) on 4 vCPUs, summing to 8.5 min.", "r²SCAN single point, 5 runs: from 8 s (6 atoms, 1,920 k-points) to 1.7 min (60 atoms, 48 k-points, cell with vacuum) on 16 vCPUs, summing to 4.5 min.", "Together these used 4.4 vCPU-hours.", "These runs were for 5 cuts of its faces together."]}}